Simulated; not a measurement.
{"formula": "C4H4ClN3", "space_group": "P2_1/c", "property": "orbital make-up of the electronic states", "method": {"name": "r²SCAN+rVV10, with Löwdin's projections of the states", "program": "our DFT code", "known_error": "In our tests on 61 crystals, our DFT code and VASP agreed within 0.05 eV on a centre and 1 point on a share nine times in ten, but another choice of orbitals often changes a share by 10 to 60% of itself, and typically moves a centre by 0.1 eV, or by 0.3 for an early metal's d and 0.7 for a metal's p."}, "notes": ["Our DFT code projects the states on free atoms' orbitals, made orthogonal by Löwdin's method, and our own script averages over energy, so counts and shares are approximate.", "A shell's centre is the mean energy of the middle 80% of its filled states, over all its element's atoms, and its marks are the means around their 10% and 90% points. Its count includes its share of the bonds, so a formally empty shell has one too.", "Energies are from the valence-band top, and states are counted down to −12 eV. A shell may have gaps between its marks, so its centre is a mean and needn't be a level. Weight in a distant band can pull a mark far out, and the centre too.", "The shares of the highest filled and the lowest empty state are means over any states that are degenerate with them. Those within 0.3 eV can differ, since a flatter band nearby can outweigh that state.", "The rest of the states lies in shells that aren't named, such as most elements' outer s, or in no orbital, as between the atoms.", "The remaining notes are on the crystal's structure and ground state.", "In a crystal of molecules, the gap in r²SCAN+rVV10 was typically 35 to 45% narrower than by G₀W₀ in our tests."], "caution": "Some of these results are doubtful; see the notes after them.", "values": {"filled_shells": {"C 2p": {"electrons_per_atom": 2.5, "centre_eV": -5.49, "lower_mark_eV": -9.9, "upper_mark_eV": -1.4}, "H 1s": {"electrons_per_atom": 0.6, "centre_eV": -6.72, "lower_mark_eV": -10.5, "upper_mark_eV": -3.8}, "N 2p": {"electrons_per_atom": 3.9, "centre_eV": -4.36, "lower_mark_eV": -10.0, "upper_mark_eV": -0.5}, "Cl 3p": {"electrons_per_atom": 5.1, "centre_eV": -3.23, "lower_mark_eV": -6.6, "upper_mark_eV": -1.7}}, "shares_within_0.3_eV_of_the_valence_band_top_percent": {"N 2p": 67, "C 2p": 30, "Cl 3p": 2, "the rest": 1}, "shares_within_0.3_eV_of_the_conduction_band_bottom_percent": {"C 2p": 68, "N 2p": 23, "Cl 3p": 2, "the rest": 7}, "shares_of_the_highest_filled_state_percent": {"N 2p": 65, "C 2p": 33, "Cl 3p": 1, "the rest": 1}, "shares_of_the_lowest_empty_state_percent": {"C 2p": 66, "N 2p": 22, "Cl 3p": 2, "H 1s": 1, "the rest": 9}}, "structure": {"cell": {"a": 3.675, "b": 11.541, "c": 12.757, "beta": 99.75}, "sites": [["C", "4e", 0.0359, 0.1848, 0.1081], ["C", "4e", 0.0694, 0.2202, 0.008], ["C", "4e", 0.2332, 0.1702, 0.4975], ["C", "4e", 0.2966, 0.1511, 0.6766], ["H", "4e", -0.0273, 0.1679, 0.9385], ["H", "4e", 0.0872, 0.6019, 0.3783], ["H", "4e", 0.2172, 0.1734, 0.3361], ["H", "4e", 0.4108, 0.0482, 0.4044], ["N", "4e", 0.1505, 0.251, 0.6967], ["N", "4e", 0.284, 0.1269, 0.4049], ["N", "4e", 0.3472, 0.1056, 0.5861], ["Cl", "4e", 0.4519, 0.0641, 0.788]], "relaxed_in": "r²SCAN+rVV10", "starting_structure": "a measured one from the Crystallography Open Database"}, "ground_state": {"method": "r²SCAN+rVV10", "program": "our DFT code", "energy_above_hull_meV_per_atom": 247, "magnetic_order": "none"}, "notes_on_the_results": {"notes": ["What a shell has below the lowest energy that is counted, as in the 2s bands of N, O and F, is left out, so its count can be short. That limit may run through a band here, so the marks and centres of H 1s may depend on it.", "The remaining notes are on the crystal's structure and ground state.", "Its volume ends 6% smaller than in the measured structure from which it began. The calculation leaves out thermal and zero-point expansion.", "Learned potentials relaxed some other structures of this formula and put them higher, and DFT didn't calculate them, so one may still be lower."]}, "run_times": {"this_property": ["Our DFT code, r²SCAN+rVV10 single point with density of states (48 atoms, 63 k-points, 375-point k-mesh for the density of states): 64 s on 16 vCPUs (AMD EPYC)."]}}